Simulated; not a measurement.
{"formula": "YGa", "space_group": "Cmcm", "property": "relaxed structure and ground state", "method": {"name": "optB86b-vdW", "program": "VASP 6.6.1", "in_general": "The crystal is relaxed with density functional theory in VASP, a plane-wave PAW code, using optB86b-vdW, a nonlocal van der Waals functional, with spin. DFT starts from a learned potential's guess (PET-MAD or PET-OMat) where that lies near the starting structure, and from the starting structure too where the guess goes far. A few collinear magnetic orders are tried wherever a moment survives, and the relaxation keeps the starting symmetry unless such an order lowers it. All this is at 0 K, for perfectly ordered crystals, without zero-point energy, spin–orbit coupling or a Hubbard U. VASP gives the energies, forces and stresses, and our own optimiser moves the atoms and the cell, with the stress corrected for the finite cutoff."}, "values": {"volume_Å3_per_atom": 23.52, "density_g_per_cm3": 5.6, "formation_energy_eV_per_atom": -0.701, "band_gap_eV": 0.0, "magnetic_order": "none"}, "structure": {"cell": {"a": 4.301, "b": 10.833, "c": 4.039}, "sites": [["Y", "4c", 0, 0.1409, 0.25], ["Ga", "4c", 0, 0.4234, 0.25]], "relaxed_in": "optB86b-vdW", "starting_structure": "a measured one from the Crystallography Open Database", "before_relaxation": {"space_group": "Cmcm", "cell": {"a": 4.302, "b": 10.86, "c": 4.073}, "sites": [["Y", "4c", 0, 0.138, 0.25], ["Ga", "4c", 0, 0.417, 0.25]]}}, "measured": ["Measured at an unlisted temperature: a = 4.302 Å, b = 10.860 Å and c = 4.073 Å (Schob and Parthé, Acta Crystallographica 19, 214, 1965; COD 2310244). The relaxed volume is 1.1% smaller. In the measured cell, the relaxed fractional coordinates put every atom within 0.07 Å of its measured place."], "notes_on_the_results": {"notes": ["Relaxed YGa: space group Cmcm, 4 atoms in the primitive cell, 23.52 Å³ per atom, 5.60 g/cm³", "Neighbours: Y has 7 Ga (4 at 3.03, 1 at 3.06 and 2 at 3.19 Å) and 6 Y (2 at 3.66 and 4 at 3.78 Å). Ga has 2 Ga at 2.61 Å (101° apart) and 7 Y (4 at 3.03, 1 at 3.06 and 2 at 3.19 Å).", "Formation energy: −0.701 eV per atom, from hcp Y (space group P6_3/mmc) and α-Ga (space group Cmce).", "Magnetism: no moments. No lower state came from starting with parallel or opposed spins.", "Band gap (optB86b-vdW): none, so it is a metal. The density of states at the Fermi level, averaged over about 0.1 eV, is 0.94 per eV per atom."]}, "run_times": {"this_calculation": ["VASP, optB86b-vdW single point, 8 runs (light settings): from 44 s (4 atoms, 75 k-points, spin-polarised) to 3.9 min (8 atoms, 128 k-points, spin-polarised) on 16 vCPUs, summing to 15 min.", "The learned potential PET-OMat, finite-difference Hessian to precondition DFT's relaxation, 2 runs (4 atoms): 7 to 8 s each on 4 vCPUs (Intel Xeon).", "VASP, optB86b-vdW relaxation, 2 runs (4 atoms, 5 steps): 3.1 min (200 k-points) and 8.4 min (1,200 k-points) on 16 vCPUs (AMD EPYC).", "VASP, optB86b-vdW single point with band energies (4 atoms, 480 k-points, bands at 209 k-points): 80 s on 16 vCPUs (AMD EPYC).", "Together these used 7.4 vCPU-hours."]}}